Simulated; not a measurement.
{"formula": "C11H9F3RuS", "space_group": "P-1", "property": "Bader charges", "method": {"name": "r²SCAN+rVV10, with Bader's analysis of the density", "program": "our DFT code", "known_error": "In our tests on over 100 crystals, our DFT code's and VASP's mean charges of an element differed by 0.01 e in the median, and by about 0.3 e at most, in perchlorates, where our DFT code's match a calculation with all the electrons."}, "notes": ["Sites are numbered by element in the order of the structure's list, and are given only where an element's atoms differ by 0.05 e or more.", "A Bader charge is not an oxidation state: in a salt it's usually smaller, and in an alloy it also counts how the atoms share the space.", "Our own script averages the atoms' charges, and gives any maximum of the density on a bond between two like atoms of a non-metal or metalloid to those atoms.", "The remaining notes are on the crystal's structure and ground state.", "In a crystal of molecules, the gap in r²SCAN+rVV10 was typically 35 to 45% narrower than by G₀W₀ in our tests."], "values": {"mean_charges_e": {"Ru": 0.66, "C": 0.03, "H": 0.09, "S": 0.21, "F": -0.68}, "charges_of_unlike_sites_e": {"C1": -0.14, "C2": -0.13, "C3": -0.12, "C4": -0.13, "C5": -0.13, "C6": -0.25, "C7": -0.14, "C8": -0.14, "C9": 1.79, "C10": -0.13, "C11": -0.15}, "mean_basin_volumes_Å3": {"Ru": 17.7, "C": 9.9, "H": 6.4, "S": 27.7, "F": 16.0}}, "structure": {"cell": {"a": 5.567, "b": 9.761, "c": 10.079, "alpha": 87.66, "beta": 87.76, "gamma": 75.1}, "sites": [["Ru", "2i", 0.0576, 0.293, 0.1922], ["C", "2i", 0.0985, 0.4781, 0.7972], ["C", "2i", 0.0975, 0.5406, 0.6666], ["C", "2i", 0.0783, 0.1682, 0.0134], ["C", "2i", 0.138, 0.8729, 0.7939], ["C", "2i", 0.1637, 0.8113, 0.9251], ["C", "2i", 0.1232, 0.0678, 0.2253], ["C", "2i", 0.1542, 0.3931, 0.3649], ["C", "2i", 0.1531, 0.4947, 0.1537], ["C", "2i", 0.2466, 0.8099, 0.3492], ["C", "2i", 0.2562, 0.0938, 0.1059], ["C", "2i", 0.3096, 0.4152, 0.2541], ["H", "2i", 0.1176, 0.202, 0.9133], ["H", "2i", 0.2607, 0.4193, 0.8491], ["H", "2i", 0.2584, 0.5382, 0.6027], ["H", "2i", 0.215, 0.3354, 0.4563], ["H", "2i", 0.2122, 0.5305, 0.058], ["H", "2i", 0.2855, 0.8777, 0.7222], ["H", "2i", 0.3375, 0.7589, 0.9705], ["H", "2i", 0.4555, 0.0607, 0.0917], ["H", "2i", 0.5098, 0.3781, 0.2468], ["S", "2i", 0.2625, 0.9903, 0.3721], ["F", "2i", 0.0134, 0.796, 0.3451], ["F", "2i", 0.3573, 0.7285, 0.4517], ["F", "2i", 0.3638, 0.755, 0.2365]], "relaxed_in": "r²SCAN+rVV10", "starting_structure": "a measured one from the Crystallography Open Database"}, "ground_state": {"method": "r²SCAN+rVV10", "program": "our DFT code", "energy_above_hull_meV_per_atom": 289, "magnetic_order": "none"}, "notes_on_the_results": {"notes": ["The remaining notes are on the crystal's structure and ground state.", "Its volume ends 6% smaller than in the measured structure from which it began. The calculation leaves out thermal and zero-point expansion."]}, "run_times": {"this_property": ["Our DFT code, r²SCAN+rVV10 single point with Bader charges (50 atoms, 84 k-points): 44 s on 16 vCPUs (AMD EPYC)."]}}